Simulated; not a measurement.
{"formula": "Rb2CO3", "space_group": "P2_1/c", "property": "relaxed structure and ground state", "method": {"name": "PBEsol", "program": "VASP 6.6.1", "in_general": "The crystal is relaxed with density functional theory in VASP, a plane-wave PAW code, using PBEsol, a GGA functional, with spin. DFT starts from a learned potential's guess (PET-MAD or PET-OMat) where that lies near the starting structure, and from the starting structure too where the guess goes far. A few collinear magnetic orders are tried wherever a moment survives, and the relaxation keeps the starting symmetry unless such an order lowers it. All this is at 0 K, for perfectly ordered crystals, without zero-point energy, spin–orbit coupling, a Hubbard U or long-range dispersion forces. VASP gives the energies, forces and stresses, and our own optimiser moves the atoms and the cell, with the stress corrected for the finite cutoff."}, "values": {"volume_Å3_per_atom": 17.98, "density_g_per_cm3": 3.55, "formation_energy_eV_per_atom": -1.806, "band_gap_eV": 3.49, "least_direct_gap_eV": 3.49, "magnetic_order": "none"}, "structure": {"cell": {"a": 5.837, "b": 9.944, "c": 7.495, "beta": 97.23}, "sites": [["Rb", "4e", 0.24, 0.223, 0.4762], ["Rb", "4e", 0.2598, 0.5821, 0.3197], ["C", "4e", 0.2492, 0.5833, 0.7367], ["O", "4e", 0.077, 0.6366, 0.8044], ["O", "4e", 0.2391, 0.0413, 0.1832], ["O", "4e", 0.4321, 0.6541, 0.7186]], "relaxed_in": "PBEsol", "starting_structure": "a measured one from the Crystallography Open Database", "before_relaxation": {"space_group": "P2_1/c", "cell": {"a": 5.875, "b": 10.129, "c": 7.307, "beta": 97.29}, "sites": [["Rb", "4e", 0.2386, 0.2344, 0.4765], ["Rb", "4e", 0.2568, 0.5824, 0.2965], ["C", "4e", 0.2623, 0.5824, 0.7557], ["O", "4e", 0.1015, 0.6343, 0.8344], ["O", "4e", 0.2449, 0.0373, 0.1994], ["O", "4e", 0.4406, 0.6501, 0.7333]]}}, "measured": ["Measured at an unlisted temperature: a = 5.875 Å, b = 10.129 Å, c = 7.307 Å and β = 97.29° (Chemistry - A European Journal 11, 1119, 2005; COD 1536449). The relaxed volume is 0.1% larger. In the measured cell, the relaxed fractional coordinates put every atom within 0.25 Å of its measured place."], "notes_on_the_results": {"notes": ["Relaxed Rb₂CO₃: space group P2_1/c, 24 atoms in the primitive cell, 17.98 Å³ per atom, 3.55 g/cm³", "Neighbours: Rb1 has 6 O at 2.76 to 2.97 Å [RbO₆ octahedron, angles 79 to 114°]. Rb2 has 8 O at 2.94 to 3.12 Å and 1 C at 3.13 Å [3 more C at 3.38 Å]. C has 3 O (1 at 1.29 and 2 at 1.30 Å) and 1 Rb at 3.13 Å. O1 has 1 C at 1.29 Å and 4 Rb at 2.76 to 3.00 Å. O2 has 1 C at 1.30 Å and 5 Rb at 2.81 to 3.00 Å. O3 has 1 C at 1.30 Å and 5 Rb at 2.83 to 3.12 Å. The shortest Rb–Rb distance is 3.67 Å.", "DFT ends in this structure both from the starting structure and from a learned potential's guess.", "Formation energy: −1.806 eV per atom, from bcc Rb (space group Im-3m), graphite (space group P6_3/mmc) and O₂ molecules.", "Magnetism: no moments survive from a start with parallel spins.", "Band gap (PBEsol): 3.49 eV, direct, at Γ."]}, "run_times": {"this_calculation": ["VASP, PBEsol single point, 3 runs (24 atoms): from 98 s to 3.2 min (both of those: 12 k-points, spin-polarised, light settings) on 32 vCPUs (AMD EPYC), summing to 7.6 min.", "The learned potential PET-OMat, finite-difference Hessian to precondition DFT's relaxation, 2 runs (24 atoms): 10 to 11 s each on 4 vCPUs (Intel Xeon).", "VASP, PBEsol relaxation, 2 runs (24 atoms): 3.7 min (8 k-points, 7 steps) and 6.0 min (12 k-points, 5 steps) on 32 vCPUs (AMD EPYC).", "VASP, PBEsol single point with band energies (24 atoms, 24 k-points, bands at 101 k-points): 8.0 min on 32 vCPUs (AMD EPYC).", "Together these used 14 vCPU-hours."]}}